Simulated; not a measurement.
{"formula": "LiSrN", "space_group": "P4_2/mmc", "property": "refractive index and optical absorption", "method": {"name": "r²SCAN by independent particles, moved to HSE06's gap, without excitons, local fields, phonons or spin–orbit coupling", "program": "dft", "known_error": "In our tests on 54 crystals with direct gaps over 1.2 eV, it missed the refractive index measured below the gap by 3% on average, while Abbe numbers were about a quarter too high, and absorption near the edge was often only half the measured."}, "notes": ["The onsets share the error of HSE06's gap. In our tests on 150 semiconductors to which it gave 1 to 4 eV, HSE06 missed the measured gap by 0.3 eV on average, and was up to about 1 eV too narrow in ionic ones."], "caution": "Some of these results are doubtful; see the notes after them.", "values": {"refractive_index_at_long_wavelengths": 2.34, "electronic_permittivity": 5.47, "refractive_index_at_589_nm": 2.72, "refractive_index_at_589_nm_by_polarisation": {"across c": 2.56, "along c": 3.02}, "birefringence_at_long_wavelengths": 0.167, "birefringence_at_589_nm": 0.465, "abbe_number": null, "onset_of_direct_absorption_at_1_per_μm_eV": 2.01, "onset_above_band_gap_eV": 0.87, "onset_of_direct_absorption_at_10_per_μm_eV": 2.67, "direct_absorption_at_589_nm_per_μm": 2.3, "efficiency_of_an_ideal_solar_cell_0.5_μm_thick_by_direct_absorption_percent": 11.5}, "structure": {"cell": {"a": 3.911, "c": 7.059}, "sites": [["Li", "2a", 0, 0, 0], ["Sr", "2f", 0.5, 0.5, 0.25], ["N", "2c", 0, 0.5, 0]], "relaxed_in": "r²SCAN", "starting_structure": "a calculated one from the Materials Project"}, "ground_state": {"method": "r²SCAN", "program": "dft", "energy_above_hull_meV_per_atom": 0, "magnetic_order": "none"}, "notes_on_the_results": {"notes": ["Every transition is moved up by 0.52 eV, which makes the least direct gap 1.74 eV, as in HSE06. The band gap in HSE06 is 1.14 eV, and without phonons nothing is absorbed between the two.", "The transition across r²SCAN's least direct gap, at Γ, is weak: its Kane energy 2|p|²/m is 0.19 eV, as a mean over polarisations (0.29 across c and 0.00 along c). That is summed over the 2 transitions within about 0.03 eV of the lowest. The first transition at that point whose mean Kane energy is 1 eV or more lies 0.25 eV higher.", "Some polarisation reaches 1 per μm at 1.99 eV, and at 2.38 eV all of them do, a spread of 0.38 eV. By axis, it is first reached at 2.38 eV across c and 1.99 eV along c.", "Up to 9 eV, the mean ε₂, smoothed, has peaks of 9.5 at 4.2 eV and 2.6 at 7.5 eV.", "Light of 589 nm lies above the direct gap, so the index there is the real part of a complex one, which we haven't tested and which can change fast with the wavelength. The mean index rises by 0.2828 from 656 to 486 nm, for an Abbe number of 6.1, which doesn't count, since the crystal absorbs at or near those wavelengths.", "Sunlight (AM1.5G) offers 42.7 mA/cm² above the band gap of 1.14 eV, of which a film 500 nm thick on a mirror, with no reflection at its front, absorbs 15.2 by direct transitions. With only the radiative loss of a perfect absorber with that gap, a film's efficiency would be 11.5%. With so indirect a gap a real film also absorbs with a phonon's help, as silicon does, and could be far more efficient.", "The remaining notes are on the crystal's structure and ground state.", "At its size, the gap in r²SCAN is typically 20 to 40% too narrow, by our tests, and can be under half the real one."]}, "run_times": {"this_property": ["HSE06 single point (6 atoms, 128 k-points): 6 s on 16 vCPUs (AMD EPYC).", "r²SCAN single point with independent-particle optics, 2 runs (6 atoms, 294 k-points): 6 s (1 k-point for the optics, 19 empty bands) and 58 s (33 empty bands) on 4 vCPUs (AMD EPYC).", "Together these used 5.9 vCPU-minutes."]}}